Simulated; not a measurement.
{"formula": "HoPO4", "space_group": "I4_1/amd", "property": "the elastic constants, and the bulk, shear and Young's moduli", "method": {"name": "small strains, starting from the crystal as relaxed in LAK", "program": "VASP 6.6.1", "run_in": "LAK", "as_run": ["VASP strained the relaxed crystal, in LAK."], "by_quantity": ["bulk modulus: LAK, Hill's mean"], "in_general": "The cell is strained slightly along each independent direction, its atoms are relaxed, and the elastic constants are read from the stresses, in the ground state's own method and magnetic order. The moduli are Hill's means for a dense polycrystal at 0 K. They say how a perfect crystal gives at first, and nothing of when it yields or breaks. Our DFT code, VASP or ABINIT gives the forces and stresses, and our own scripts fit the constants to them. Outside our DFT code they also relax the atoms, and they correct VASP's stress for its cutoff.", "caveats": ["Our PAW files hold the 4f electrons of Ho in the core, as those of a trivalent ion, so its 4f moments and levels are left out unless a method treats that shell by name."]}, "notes": ["VASP strained the relaxed crystal, in LAK."], "caution": "Some of these results are doubtful; see the notes after them.", "structure": {"origin_choice": 2, "cell": {"a": 6.89, "c": 6.036}, "sites": [["Ho", "4a", 0, 0.75, 0.125], ["P", "4b", 0, 0.25, 0.375], ["O", "16h", 0, 0.0754, 0.2158]], "relaxed_in": "LAK", "starting_structure": "a measured one from the Crystallography Open Database"}, "values": {"bulk_modulus_in_GPa": 154, "shear_modulus_in_GPa": 65, "Young's_modulus_in_GPa": 172}, "notes_on_the_results": {"notes": ["Elastic constants in GPa (atoms relaxed under strains of about 1%, x along a and y in the plane of a and b): C₁₁ = 279, C₁₂ = 33.1, C₁₃ = 108, C₃₃ = 375, C₄₄ = 75.5, C₆₆ = 18.8.", "A polycrystal, by Hill's mean: bulk modulus 154 GPa, shear modulus 65.4 GPa, Young's modulus 172 GPa, Poisson's ratio 0.31. The crystal is so anisotropic that the mean is only a rough guide, since Reuss's and Voigt's bounds put the shear modulus between 51.1 and 79.7 GPa."]}, "run_times": {"this_calculation": ["The learned potential PET-OMat, finite-difference Hessian to precondition DFT's relaxation, 4 runs (12 atoms): 9 to 10 s each on 4 vCPUs (AMD EPYC), summing to 37 s.", "VASP, LAK relaxation in a fixed cell for the elastic constants, 4 runs (12 atoms, 5×5×5 k-mesh): from 2.1 min to 3.3 min (both of those: 3 steps) on 16 vCPUs, summing to 11 min.", "Together these used 2.9 vCPU-hours."]}}